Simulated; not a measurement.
{"formula": "Sr3YCoO6", "space_group": "R-3c", "property": "surface energy and band edges", "of": {"face": "(1 0 -1 1)", "terminations": ["half a plane of O, with Co at 0.30 Å beneath it as cut", "half a plane of O, with O at 0.27 Å and Sr at 0.49 Å beneath it as cut"]}, "method": {"name": "r²SCAN+U (U = 2.3 eV on Co) on a slab, with HSE06 for the band edges that are marked so", "program": "dft", "known_error": "We haven't tested such a face's values against measurement."}, "notes": ["The slab has no spin, so any moment that Co would take up at the face is left out.", "The surface stress is rough: in our test on one face of a metal, it went from 0.8 to 1.9 N/m with the mesh and the thickness.", "The cut leaves half of one plane on each side, and a face that ends in a whole plane can have very different values.", "The cut breaks 20.0 Sr–O (2.56 to 2.70 Å), 5.6 Co–O (1.99 Å) and 3.3 Y–O (2.25 Å) bonds per nm², for the two new faces together.", "The slab's two sides differ, so its energy and stress are their means, and any pair of numbers is in the order of the terminations.", "With a U, the d or f electrons at a face may have several states, and no other was sought.", "The slab is bare and stoichiometric. A learned potential (PET-OMat) chose its cut and starting positions, from which r²SCAN+U relaxed it, with its middle held. A reconstruction may have been missed.", "The remaining notes are on the crystal's structure and ground state.", "In a compound of low-spin Fe, Co or Ni without moments, the gap in r²SCAN+U can be too wide as well as too narrow."], "caution": "Some of these results are doubtful; see the notes after them.", "structure": {"cell": {"a": 9.689, "c": 11.137}, "sites": [["Sr", "18e", 0.3689, 0, 0.25], ["Y", "6a", 0, 0, 0.25], ["Co", "6b", 0, 0, 0], ["O", "36f", 0.0214, 0.1736, 0.393]], "relaxed_in": "r²SCAN+U (U = 2.3 eV on Co)", "starting_structure": "a guess, made by putting other elements into another crystal's structure, and relaxing or resizing it with learned potentials", "slab": {"atoms": 132, "thickness_A": 20.1, "surface_cell": {"a": 6.71, "b": 13.43, "gamma": 87.6}}}, "values": {"mean_surface_energy_J_per_m2": 1.6, "ionisation_energy_eV": null, "electron_affinity_eV": null, "mean_tensile_surface_stress_averaged_over_directions_N_per_m": -0.2, "outer_atoms_move_out_from_slab_middle_A": [{"O": -0.1}, {"O": -0.31}]}, "ground_state": {"method": "r²SCAN+U", "program": "dft", "energy_above_hull_meV_per_atom": 0, "magnetic_order": "none"}, "notes_on_the_results": {"notes": ["Once relaxed, the slab seems to have an electric field inside, which tilts its levels from one face to the other. So its levels are unreliable, and aren't given as values.", "Relaxing forms new Y–O bonds of 2.14 Å in place of severed ones.", "It moves O atoms by up to 1.8 Å, so the values are of a face that has rearranged, and may no longer end as it was cut.", "The slab has next to no gap, because its faces have states of their own or charge passes between them. Moments or a larger reconstruction could open a gap and lower the energy."]}, "run_times": {"this_property": ["The learned potential PET-OMat, first guess at the structure, which DFT may not use (22 atoms): 7 s on 4 vCPUs (AMD EPYC).", "The learned potential PET-OMat, screening and relaxations of candidate slabs, 5 runs: from 50 s (at most 128 atoms, 1 face) to 5.1 min (at most 128 atoms, 12 faces) on 16 vCPUs (AMD EPYC), summing to 12 min.", "r²SCAN+U relaxation in a fixed cell, 7 runs (cell with vacuum): from 24 s (66 atoms, 6 k-points, 4 steps) to 14 min (132 atoms, 18 k-points, 6 steps) on 16 vCPUs, summing to 28 min.", "r²SCAN+U single point, 28 runs: from 11 s (66 atoms, 4 k-points, cell with vacuum) to 31 min (132 atoms, 45 k-points, cell with vacuum) on 16 vCPUs, summing to 2.5 h.", "r²SCAN+U single point, 4 runs (22 atoms): from 25 s (54 k-points) to 47 s (63 k-points) on 4 vCPUs (Intel Xeon), summing to 2.2 min.", "r²SCAN+U single point with band energies, 3 runs (cell with vacuum): from 1.7 min (110 atoms, 9 k-points, bands at 17 k-points) to 45 min (132 atoms, 45 k-points, bands at 17 k-points) on 16 vCPUs (Intel Xeon), summing to 50 min.", "r²SCAN+U single point with band energies, 2 runs (22 atoms, bands at 1 k-point): 12 s (3×3×3 k-mesh) and 13 s (32 k-points) on 4 vCPUs (Intel Xeon).", "HSE06 single point with band energies (22 atoms, 32 k-points, bands at 1 k-point): 18 s on 16 vCPUs (AMD EPYC).", "HSE06 single point, 3 runs (cell with vacuum): from 53 s (66 atoms, 4 k-points) to 17 min (88 atoms, 6 k-points) on 16 vCPUs, summing to 19 min.", "Together these used 69 vCPU-hours.", "These runs were for 9 cuts of its faces together."]}}